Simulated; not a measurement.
{"formula": "MgSnTe2", "space_group": "P3m1", "property": "electric field gradients and quadrupole couplings", "method": {"name": "r²SCAN+rVV10", "program": "dft", "known_error": "In our tests on 74 crystals, 83 quadrupole couplings of various elements lay typically 10% from the measured ones, and within 25% four times in five, though small ones can be far off."}, "notes": ["The gradients are for atoms at rest. Vzz is the tensor's principal value of largest size. A coupling is the size of eQVzz/h, for the isotope's tabulated quadrupole moment Q (Stone, IAEA, INDC(NDS)-0833, 2021). A site's number counts its element's sites in the structure's order.", "Spin–orbit coupling is left out, which can move the gradients at and beside Sn and Te. In our tests it moved some heavy elements' by next to nothing, and Bi's in Bi₂Se₃ by over half.", "The remaining notes are on the crystal's structure and ground state.", "The gap in r²SCAN+rVV10 is typically 20 to 30% too narrow, by our tests.", "With spin–orbit coupling a gap in r²SCAN+rVV10 is usually too narrow, so it needn't be nearer the real one than the gap without."], "structure": {"cell": {"a": 4.5, "c": 7.692}, "sites": [["Mg", "1a", 0, 0, 0], ["Sn", "1b", "1/3", "2/3", 0.4368], ["Te", "1a", 0, 0, 0.6367], ["Te", "1c", "2/3", "1/3", 0.1336]], "relaxed_in": "r²SCAN+rVV10", "starting_structure": "a calculated one from the Alexandria database"}, "values": {"sites": {"Mg": {"Vzz_1e21_V_per_m2": 0.169, "asymmetry": 0.0, "Vzz_axis": "along c (towards a neighbouring Te)", "isotope": "25Mg", "quadrupole_coupling_size_MHz": 0.815, "highest_NQR_line_MHz": 0.244}, "Sn": {"Vzz_1e21_V_per_m2": -2.59, "asymmetry": 0.0}, "Te1": {"Vzz_1e21_V_per_m2": -3.04, "asymmetry": 0.0}, "Te2": {"Vzz_1e21_V_per_m2": -0.44, "asymmetry": 0.0}}}, "ground_state": {"method": "r²SCAN+rVV10", "program": "dft", "energy_above_hull_meV_per_atom": 62, "magnetic_order": "none"}, "run_times": {"this_property": ["r²SCAN+rVV10 single point with electric field gradients (4 atoms, 320 k-points): 12 s on 4 vCPUs (AMD EPYC)."]}}